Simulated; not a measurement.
{"formula": "Y2Pt6Ge", "space_group": "C2/m", "property": "electric field gradients and quadrupole couplings", "method": {"name": "r²SCAN", "program": "dft", "known_error": "These runs use's own PAW data, which differ from the ground state's."}, "notes": ["The gradients are for atoms at rest. Vzz is the tensor's principal value of largest size. A coupling is the size of eQVzz/h, for the isotope's tabulated quadrupole moment Q (Stone, IAEA, INDC(NDS)-0833, 2021). A site's number counts its element's sites in the structure's order.", "Spin–orbit coupling is left out, which can move the gradients at and beside Pt. In our tests it moved some heavy elements' by next to nothing, and Bi's in Bi₂Se₃ by over half."], "caution": "Some of these results are doubtful; see the notes after them.", "values": {"sites": {"Y": {"Vzz_1e21_V_per_m2": 2.46, "asymmetry": 0.06}, "Pt1": {"Vzz_1e21_V_per_m2": -14.2, "asymmetry": 0.6, "Vzz_axis": "at 56° to its shortest bond (to Ge)"}, "Pt2": {"Vzz_1e21_V_per_m2": -19.6, "asymmetry": 0.8, "Vzz_axis": "at 56° to its shortest bond (to Ge)"}, "Ge": {"Vzz_1e21_V_per_m2": -8.68, "asymmetry": 0.19, "isotope": "73Ge", "quadrupole_coupling_size_MHz": 41.1, "highest_NQR_line_MHz": 6.84}}}, "structure": {"cell": {"a": 9.634, "b": 5.596, "c": 6.191, "beta": 103.77}, "sites": [["Y", "4i", 0.3552, 0, 0.141], ["Pt", "4i", 0.1241, 0, 0.6981], ["Pt", "8j", 0.1332, 0.2567, 0.3112], ["Ge", "2a", 0, 0, 0]], "relaxed_in": "r²SCAN", "starting_structure": "a calculated one from the Alexandria database"}, "ground_state": {"method": "r²SCAN", "program": "dft", "energy_above_hull_meV_per_atom": 8, "magnetic_order": "none"}, "notes_on_the_results": {"notes": ["By Löwdin's projections in the DFT code, Pt1's d orbitals hold 9.01 electrons, and dxy + dx²−y² − (dxz + dyz)/2 − dz² is +0.05, with z along the axis of Vzz; Pt2's d orbitals hold 9.03 electrons, and dxy + dx²−y² − (dxz + dyz)/2 − dz² is +0.08, with z along the axis of Vzz. These counts move charge from anions to cations, so they compare only between sites with like neighbours, and to about 0.03 electron. A positive imbalance makes Vzz more positive, but uneven p orbitals, which aren't counted, often outweigh it.", "The gradient at Pt1 and Pt2 is what is left of large parts that cancel.", "At Y and Ge, a coarser mesh of k-points may change the gradient by up to a quarter, or by 0.04 × 10²¹ V/m² where it is small.", "We haven't compared a gradient at Pt1 and Pt2 with measurement, so the known error doesn't cover it.", "The remaining notes are on the crystal's structure and ground state.", "The crystal lies 8 meV per atom above another structure of this formula, one built by analogy with a form of Ce₂Pt₆Ge, in space group P-3m1."]}, "run_times": {"this_property": ["r²SCAN single point with electric field gradients (9 atoms, 2,475 k-points): 1.7 min on 16 vCPUs (Intel Xeon).", "r²SCAN single point with electric field gradients on a coarser k-mesh as a check (9 atoms, 1,296 k-points): 4.3 min on 4 vCPUs (Intel Xeon).", "r²SCAN single point (9 atoms, 540 k-points): 18 s on 16 vCPUs (AMD EPYC).", "Together these used 49 vCPU-minutes."]}}